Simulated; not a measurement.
{"fragment": "Al(CH3)3", "formula": "AlC3H9", "covered_by": "N(CH3)2*, 4 in the cell, or 3.6 a nm²", "face": "Mo(321)", "about": "Part of a network of reactions for the thermal atomic layer deposition of Mo on itself. The slab was cut from the crystal at rev-vdW-DF2's lattice (a = 3.149 Å), and is 8.2 Å thick, with its lowest 45% of atoms held. It has narrow (110) terraces, between close-packed steps. In rev-vdW-DF2's tests of this slab with Cl, CO and an adatom, a finer k-mesh than the energies' moved an energy of adsorption by up to 0.02 eV (0.9%), a wider cell (where the site was the same) by 0.010 eV (0.5%), and more held layers by 0.007 eV (0.4%), where the percentages are of those energies' mean size.", "method": "Plane-wave PAW DFT in our DFT code. rev-vdW-DF2 made the structures and vibrations, from starts that learned potentials proposed, and r²SCAN+rVV10, optB88-vdW and RPBE are single points on those structures. optB88-vdW is close kin to rev-vdW-DF2, so their agreement shows little. RPBE has no dispersion, so it binds large fragments too weakly, to the slab and to each other. A star marks what is adsorbed. Energies are electronic, with no zero-point energy unless they say so. PET-MAD ran with D3 dispersion. The slab is Mo66, with its lowest 30 atoms held, in a cell of 1.11 nm² by 27.5 Å, with a dipole correction. Its k-mesh is 2×2 shifted for structures and 3×3 for energies, which are extrapolated from a Gaussian smearing of 0.2 eV. Each energy had a search for lower electronic states. rev-vdW-DF2's also tested for a magnet, and the other methods have spin only where it found one. In a bond or a structure the slab's atoms are marked (s) and the layer's (l), and z is from the slab's highest atom under the layer alone. Atoms count as bonded within 1.22 times the sum of their covalent radii plus 0.1 Å, and hollows of different stacking aren't told apart. Wavenumbers are with the slab held still, so by the reduced mass the stretch of a bond to one of its atoms is too low, by up to about half where that atom is much the lighter. The layer is held still too, so the stretch of a heavy atom's bond to one of its light atoms can be several times too low. The layer's copies are spectators, and whatever the equation names is added to them. Every structure has that same count, which stay whole on the slab but are arranged anew, and its energy is taken against the layer alone, as its own search arranged it, which needn't be the lowest way. What is added can squeeze the spectators into the rest of a small cell, which can cost more than on a wide face at this coverage. Only a metal atom that is added, bare or in a complex, may bond to spectators, and not if one of its ligands is their like. Any other bond to one counts as another species, and so as another step. Whether such a layer would form, or last at a process's temperature, isn't tested here.", "the_layer_alone_in_rev-vdW-DF2": {"copies_by_their_bonds": {"N to 2 Mo": 4}}, "known_errors": ["Against 9 binding energies of H, O and small molecules on Ru, Rh and Ir, derived from measurements, the mean absolute error was 0.33 eV (29% of the mean size) in rev-vdW-DF2, 0.49 (43%) in r²SCAN+rVV10, 0.33 (29%) in optB88-vdW and 0.29 (25%) in RPBE. In rev-vdW-DF2, all of them were too strong. RPBE's error is mostly that of NH₃ and two alkanes, which it binds too weakly or not at all. In rev-vdW-DF2, 7 differences between them of over 0.2 eV (0.61 on average) were 25% off, and 100% had the right sign. So rev-vdW-DF2 missed our pass mark (0.2 eV and 25%, with differences under 50% off and 85% right in sign). Trends between faces are barely tested. No measured case had a halogen, a precursor or a large ligand, or was on Mo or a compound.", "In all 26 whole reactions that were checked against tabulated enthalpies (of metal halides, carbonyls and RuO₄), all four methods put the way from the gaseous precursor to the film too far uphill, by a mean 1.6 to 1.9 eV a molecule (47% to 57% of the mean size). Their spread doesn't show this error, and how it's shared among the steps is unknown.", "That check is of clean faces. Among spectators only two values were checked, water's binding among O on Ru and CO's barrier to burning among O on Rh (with 0.44 of a layer, against the measured 0.5), and the mean absolute error was 0.18 eV (20% of the mean size) in rev-vdW-DF2, 0.33 (37%) in r²SCAN+rVV10, 0.18 (21%) in optB88-vdW and 0.27 (30%) in RPBE. These are too few for a pass.", "A lower arrangement may exist. A fragment that is no step's reactant has seldom had such a start.", "Of 161 random states and tops on covered faces, a search twice as long from another seed found one lower by over 0.1 eV for 29 (18%), by 1.12 eV at most, and only a higher one for 25. It found one for 1 of the 2 that had none.", "In 14 random cases with no spin in the narrower cells, VASP's r²SCAN+rVV10 gave the saddles' heights over their two ends within 0.008 eV of this program's on average (1.0% of their mean size), and 0.04 eV at worst."], "search": "The learned potential PET-MAD relaxed 56 starts, and then 32 changes to the lowest. The starts brought the free molecule down onto the layer or into a hole in it, or took its poses from the clean face, so a lower form may lie behind a barrier. Some were set aside, as it broke up (11 starts). Another learned potential relaxed the lowest again. DFT relaxed 5 of the proposed structures.", "reaction": "Al(CH3)3(g) → Al(CH3)3*", "its_energy_eV": {"covered": {"rev-vdW-DF2": -0.63, "r²SCAN+rVV10": -1.06, "optB88-vdW": -0.53, "RPBE": 1.77, "range": "2.83 eV, 284% of their mean size (0.53 eV without RPBE)", "signs": "differ, but only by RPBE's"}, "clean": {"rev-vdW-DF2": -2.46, "r²SCAN+rVV10": -2.84, "optB88-vdW": -2.37, "RPBE": -1.29}}, "rise_from_the_clean_face_eV": {"rev-vdW-DF2": 1.84, "r²SCAN+rVV10": 1.78, "optB88-vdW": 1.84, "RPBE": 3.06, "range": "1.28 eV, 60% of their mean size (0.06 eV without RPBE)", "signs": "agree"}, "entrance": {"about": "A rough estimate of what it costs to get through the layer. PET-MAD pressed the molecule through the layer onto the slab and lifted it off in several ways, and DFT relaxed only the highest point of the lowest one or two, with the height of its centre held and springs that keep its bonds from stretching far, which can raise it. A point whose layer then moved by over 0.8 Å is passed over, so the easiest way in may be lower. It lay 2.6 Å from the slab. That is no saddle, it includes any rearranging of the layer, and the factor has no entropy. The layer moved by up to 0.7 Å in that relaxation, so a point further in may lie higher.", "above_the_free_molecule_eV": {"rev-vdW-DF2": 0.54, "r²SCAN+rVV10": 0.27, "optB88-vdW": 0.43, "RPBE": 2.33, "range": "2.06 eV, 231% of their mean size (0.27 eV without RPBE)", "signs": "agree"}, "°C": [200, 300, 400], "log10_Boltzmann_factor": {"rev-vdW-DF2": [-5.8, -4.8, -4.0], "r²SCAN+rVV10": [-2.9, -2.4, -2.0], "optB88-vdW": [-4.6, -3.8, -3.3], "RPBE": [-24.8, -20.5, -17.5], "range": [21.9, 18.1, 15.5], "range_without_RPBE": [2.9, 2.4, 2.0]}}, "in_rev-vdW-DF2": {"bonded": "Al to 4 Mo; C to 1 Mo (×2); H to 1 Mo", "bonded_on_the_clean_face": "Al to 4 Mo; C to 1 Mo (×2)", "bonds_to_the_slab_Å": {"Al1–Mo(s)": [2.73, 2.8, 2.81, 3.31], "C2–Mo(s)": [2.3], "C6–Mo(s)": [2.28], "H7–Mo(s)": [2.12]}, "own_bonds_Å": {"Al1–C2": 2.24, "Al1–C6": 2.2, "Al1–C10": 2.0}, "bader_charge_e": -0.35, "bader_charges_e": {"Al1": 1.65, "C2": -0.61, "C6": -0.61, "C10": -0.63}, "work_function_eV": {"the_layer_alone": 3.26, "with_it": 3.32}, "wavenumbers_cm-1": "109 139 157 167 191 209 236 300 310 340 373 386 407 422 582 587 611 644 653 666 687 1148 1182 1200 1304 1332 1386 1399 1412 1431 2614 2643 2933 2949 2964 3002 3021 3026 3060", "to_the_nearest_spectators_Å": ["H11–H(l) 1.86", "H8–H(l) 1.95", "H9–H(l) 1.99"], "structure_Å": "Al1 0.00 0.00 1.00; C2 0.53 -1.99 1.90; H3 -0.03 -1.79 2.82; H4 1.59 -1.77 2.07; H5 0.47 -3.11 1.78; C6 -1.98 0.22 1.93; H7 -3.09 0.24 1.70; H8 -1.76 1.28 2.13; H9 -1.90 -0.34 2.87; C10 0.75 0.82 2.67; H11 0.38 1.85 2.79; H12 0.37 0.24 3.53; H13 1.84 0.83 2.73; Mo(s) -0.39 0.11 -1.70; Mo(s) 0.64 2.58 -0.97; Mo(s) -0.26 -2.53 -0.19; Mo(s) -2.48 -0.74 -0.08; H(l) 1.93 2.83 2.51; H(l) -3.16 2.57 2.56; H(l) -2.06 -2.32 2.91"}, "doubts": ["Some of these results are doubtful; see the notes after them."], "notes_on_the_results": {"doubts": ["In rev-vdW-DF2 2 of 5 starts of Al(CH3)3* didn't stay as they were. The lowest of those became Al(CH3)2* + CH3*, 0.39 eV below the given state, which may be short-lived.", "On PET-MAD 11 of 56 starts of Al(CH3)3* broke up, so it may split where it reaches the slab, as most of those starts put it in a ready hole in the layer. Its state is only the lowest that stayed whole.", "In rev-vdW-DF2 1 of 5 starts of Al(CH3)3* on the clean face didn't stay as they were. The lowest of those became Al(CH3)2* + CH3*, 0.77 eV below the given state, which may be short-lived."]}, "run_times": ["a search for a fragment's layers with the learned potential PET-MAD (156 atoms): 4,475 s on 16 vCPUs (AMD EPYC).", "anneals by molecular dynamics, and relaxations with a learned potential, and not DFT (102 atoms): 119 s on one shared H100.", "relaxations with a learned potential, and not DFT, 2 runs (102 to 115 atoms): 2 s each on one shared H100.", "rev-vdW-DF2 relaxation of a slab in our DFT code, 10 runs (102 to 115 atoms): 130 to 814 s each on 16 vCPUs (AMD EPYC, Intel Xeon).", "rev-vdW-DF2 single point on a slab in our DFT code, with a search for lower electronic states, 5 runs (102 to 115 atoms): 36 to 834 s each on 16 vCPUs (AMD EPYC, Intel Xeon).", "a search for a fragment's poses with the learned potential PET-MAD (79 atoms): 690 s on 16 vCPUs (AMD EPYC).", "a search for a fragment's poses among spectators with the learned potential PET-MAD (115 atoms): 1,994 s on 16 vCPUs (Intel Xeon).", "r²SCAN+rVV10 single point on a slab in our DFT code, with a search for lower electronic states, 3 runs (102 to 115 atoms): 191 to 773 s each on 16 vCPUs (AMD EPYC, Intel Xeon).", "optB88-vdW single point on a slab in our DFT code, with a search for lower electronic states, 3 runs (102 to 115 atoms): 73 to 98 s each on 16 vCPUs (AMD EPYC, Intel Xeon).", "RPBE single point on a slab in our DFT code, with a search for lower electronic states, 3 runs (102 to 115 atoms): 82 to 114 s each on 16 vCPUs (AMD EPYC, Intel Xeon).", "rev-vdW-DF2 force constants of an adsorbate by finite differences in our DFT code, 3 runs (115 atoms): 417 to 1,322 s each on 16 vCPUs (AMD EPYC, Intel Xeon).", "rev-vdW-DF2 relaxation with a molecule's height held in our DFT code, with the learned potential PET-MAD choosing the steps (115 atoms): 347 s on 16 vCPUs (Intel Xeon)."]}